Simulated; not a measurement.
{"formula": "La4RhSn", "space_group": "C2/c", "property": "Bader charges", "method": {"name": "r²SCAN, with Bader's analysis of the density", "program": "our DFT code", "known_error": "In our tests on over 100 crystals, our DFT code's and VASP's mean charges of an element differed by 0.01 e in the median, and by about 0.3 e at most, in perchlorates, where our DFT code's match a calculation with all the electrons."}, "notes": ["Sites are numbered by element in the order of the structure's list, and are given only where an element's atoms differ by 0.05 e or more.", "A Bader charge is not an oxidation state: in a salt it's usually smaller, and in an alloy it also counts how the atoms share the space.", "Our own script averages the atoms' charges, and gives any maximum of the density on a bond between two like atoms of a non-metal or metalloid to those atoms.", "Electrons between the atoms, as in an electride, count as an atom's unless the density has a maximum there.", "The values leave out spin–orbit coupling."], "values": {"mean_charges_e": {"La": 0.96, "Rh": -2.08, "Sn": -1.75}, "charges_of_unlike_sites_e": {"La1": 0.82, "La2": 1.09}, "mean_basin_volumes_Å3": {"La": 28.3, "Rh": 34.7, "Sn": 43.0}}, "structure": {"cell": {"a": 16.003, "b": 6.004, "c": 8.237, "beta": 105.41}, "sites": [["La", "8f", 0.0785, 0.1451, 0.936], ["La", "8f", 0.1768, 0.3779, 0.6348], ["Rh", "4c", 0.25, 0.25, 0], ["Sn", "4e", 0, 0.356, 0.25]], "relaxed_in": "r²SCAN", "starting_structure": "a calculated one from the Alexandria database"}, "ground_state": {"method": "r²SCAN", "program": "our DFT code", "energy_above_hull_meV_per_atom": 94, "magnetic_order": "none"}, "run_times": {"this_property": ["Our DFT code, r²SCAN single point with Bader charges (12 atoms, 240 k-points): 43 s on 16 vCPUs (Intel Xeon)."]}}